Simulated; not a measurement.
{"formula": "Tl3Er3ZrSe8", "space_group": "R-3m", "property": "refractive index and optical absorption", "method": {"name": "r²SCAN+rVV10 by independent particles, moved to HSE06's gap, without excitons, local fields, phonons or spin–orbit coupling", "program": "our DFT code", "known_error": "We have no test with 4f electrons held in the core, and in our tests on 54 other crystals with direct gaps over 1.2 eV, it missed the refractive index measured below the gap by 3% on average."}, "notes": ["If p, d or f levels of Tl form a band edge, spin–orbit coupling mixes them, which can brighten a weak or forbidden transition, though not one that parity forbids. The 4f electrons of Er are held in the core, so every transition from or to them is missing, and the real crystal can absorb light below these onsets.", "The onsets share the error of HSE06's gap. In our tests on six semiconductors with 4f electrons in the core, HSE06's gap was narrower than the measured one, mostly an edge of absorption, by 0.35 eV on average and by up to 0.6.", "Coordinates of k are in the reciprocal axes of the conventional cell.", "The remaining notes are on the crystal's structure and ground state.", "Er is calculated as trivalent, with its 4f electrons held in the core, so their moment and levels are left out. Its PAW file is pslibrary's, regenerated with an added f projector that was set by agreement with VASP.", "Without spin–orbit coupling, a narrow gap in r²SCAN+rVV10 of a compound of Sb, Te, Hg or Tl can be too wide as well as too narrow.", "The ground state's values with spin–orbit coupling are our DFT code's without it, plus the changes that VASP finds in r²SCAN, since our DFT code can't add it with our PAW files that hold 4f electrons in the core."], "caution": "Some of these results are doubtful; see the notes after them.", "structure": {"cell": {"a": 8.042, "c": 23.246}, "sites": [["Tl", "9d", 0.5, 0, 0.5], ["Er", "9e", 0.5, 0, 0], ["Zr", "3a", 0, 0, 0], ["Se", "6c", 0, 0, 0.2653], ["Se", "18h", 0.161, 0.839, 0.0667]], "relaxed_in": "r²SCAN+rVV10", "starting_structure": "a calculated one from the Alexandria database"}, "values": {"refractive_index_at_long_wavelengths": 2.74, "electronic_permittivity": 7.52, "refractive_index_at_589_nm": 3.15, "refractive_index_at_589_nm_by_polarisation": {"across c": 3.13, "along c": 3.19}, "birefringence_at_long_wavelengths": 0.069, "birefringence_at_589_nm": 0.06, "abbe_number": null, "onset_of_direct_absorption_at_1_per_μm_eV": 2.18, "onset_above_band_gap_eV": 0.97, "onset_of_direct_absorption_at_10_per_μm_eV": 2.57, "direct_absorption_at_589_nm_per_μm": 0.49, "efficiency_of_an_ideal_solar_cell_0.5_μm_thick_by_direct_absorption_percent": 11.3}, "ground_state": {"method": "r²SCAN+rVV10", "program": "our DFT code", "energy_above_hull_meV_per_atom": 11, "magnetic_order_without_4f_moments": "none"}, "notes_on_the_results": {"notes": ["Every transition is moved up by 0.32 eV, which makes the least direct gap 1.21 eV, as in HSE06. That is also its band gap.", "The transition across r²SCAN+rVV10's least direct gap, at the zone-boundary point k = (0, 0, 1.5), is weak: its Kane energy 2|p|²/m is 0.02 eV, as a mean over polarisations (0.00 across c and 0.07 along c). The first transition at that point whose mean Kane energy is 1 eV or more lies 1.00 eV higher.", "Direct absorption that is under 1 per μm, but can still matter in a thick piece, begins at the least direct gap of 1.21 eV.", "The polarisations' onsets lie close together: their spread, from where one reaches 1 per μm to where all do, is 0.04 eV.", "Up to 8 eV, the mean ε₂, smoothed by 0.1 eV, has a peak of 12 at 5.7 eV.", "Light of 589 nm lies above the direct gap, so the index there is the real part of a complex one, which we haven't tested and which can change fast with the wavelength. The mean index rises by 0.3865 from 656 to 486 nm, for an Abbe number of 5.6, which doesn't count, since the crystal absorbs at or near those wavelengths.", "Sunlight (AM1.5G) offers 39.7 mA/cm² above the band gap of 1.21 eV, of which a film 500 nm thick on a mirror, with no reflection at its front, absorbs 13.8. With only the radiative loss of a perfect absorber with that gap, a film's efficiency would be 11.3%.", "Spin–orbit coupling, which is left out, narrows the least direct gap by an estimated 0.06 eV, and may move the onsets by as much."]}, "run_times": {"this_property": ["Our DFT code, HSE06 single point with band energies (15 atoms, 50 k-points, bands at 2 k-points): 3.4 min on 16 vCPUs (Intel Xeon).", "Our DFT code, r²SCAN+rVV10 single point with independent-particle optics (15 atoms, 50 k-points, 203 bands, k·p interpolation between the k-points): 2.6 min on 4 vCPUs (Intel Xeon).", "Our DFT code, r²SCAN+rVV10 single point with independent-particle optics (15 atoms, 50 k-points, 1 k-point for the optics, 44 empty bands): 84 s on 4 vCPUs (Intel Xeon).", "Together these used 70 vCPU-minutes."]}}